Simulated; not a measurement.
{"what": "The least recoil energy that knocks ZrF₅ off a surface, as in sputtering and in the ion step of plasma atomic layer etching", "surface": "fluorinated monoclinic ZrO₂(-111), with 18.0 F per nm²", "kick": "It's given to the group ZrF₅, led by its Zr, with ligands that it shared with its neighbours, along the outward normal. All its atoms get the same velocity, whereas a real collision usually hits one. Of a recoil of the Zr alone, only 49% would be the motion of the group as a whole, so its threshold could be quite different.", "series": "Other records change the material, its ending, the modifier, its coverage, the kicked atoms or the angle.", "method": "Born–Oppenheimer molecular dynamics in plane-wave PAW DFT, with r²SCAN in VASP, a cutoff of 400 eV and no dipole correction. It has Γ alone, Gaussian smearing of 0.08 eV, whose free energy it follows, and the PAW files F, O and Zr_sv.", "search": "The kicked atoms are given one common velocity, and the rest start still, at 0 K. Velocity Verlet moves them on VASP's forces, with no thermostat and a time step that keeps each move under about 0.1 Å. As bonds stretch, the electrons are solved again from spin-polarised starts, and a lower state is taken. A trial near the threshold then goes back to about where that state became the lower. The energy that it still gains is added to the outward motion of the kicked atoms and their ligands. A trial ends once the leading atom has turned back, or has come clear, with whatever it carries, by 2.5 Å more than the covalent radii's sum and at least 4 Å, or by 0.8 Å less once it's over the whole slab and pulled by under 0.2 eV/Å. One that does neither in 1.6 ps or 700 steps, or that nears the slab's next image, counts as not leaving. One that is clear counts as leaving if it has energy to spare. That is its kinetic energy along the normal, less the binding that remains and the numerical drift of the total energy, of which a hot molecule, or one with atoms that weren't kicked, is charged only its rise's share. The binding comes from the slab and the fragment calculated apart, each neutral and as it stands. Kicks are tried until one that takes it off and one that doesn't lie within 6%. That assumes that a stronger kick never does less, which can fail where the atom runs into others or can take them with it. Where that seemed likely, a weaker kick was tried too.", "limits": "This is one site and one direction, and counts only the first flight. What leaves is taken to be neutral, and the electrons stay in their lowest state that was found. Their total spin is free to change, which a real flight may be too quick for, and would then cost more. There are no vibrations, which would spread the threshold, and no spin–orbit coupling, which would lower it for a heavy open-shell atom. It isn't the ion energy at which sputtering begins, since an ion passes on only part of its energy, and that has to be turned outwards.", "check_against_measurements": "Three thresholds in r²SCAN were checked against electron-beam damage. A threshold's largest part is the energy to free an atom, which was checked by 24 elements' cohesive energies, without zero-point or spin–orbit terms. In r²SCAN those are a mean of 0.36 eV (6%) off, and the differences between elements 0.51 eV (25%), of which 94% have the right sign. The three thresholds meet the marks that were set beforehand, and those differences miss theirs, of 20%. Neither check has a surface of this sort, so it's unchecked.", "slab": "Zr₃₆F₄₈O₄₈, over 133 Å². The slab was cut from the bulk crystal, with 3 trilayers, of which the lowest is held. Some of the top layer's O were each exchanged for two F, at places that were sought with the learned potential PET-MAD and ranked in r²SCAN+rVV10. That layer is an oxyfluoride, with about a quarter of the F below the surface. Its back has the same ending, which is held too. A search found a rearranged form of the unmodified surface that r²SCAN+rVV10 puts 1.83 eV a cell lower, which wasn't used. Its lattice is r²SCAN+rVV10's, from our DFT code. Its free atoms were relaxed in r²SCAN in VASP, to a largest force of 0.03 eV/Å.", "threshold_in_r²SCAN": {"eV": 10.4, "between_eV": [10.16, 10.49], "found": "where the spare energy vanishes, by interpolation", "the_Zr_leaves_just_above_it_as": "ZrF₄", "note": "After a kick of 10.16 eV, ZrF₄ comes clear, but too slowly along the normal to get away. It then still has 0.9 eV of sideways motion, and wasn't followed further, so it might bounce off, and a kick under this threshold remove it in the end."}, "the_kicked_atoms": {"about": "In r²SCAN, before the kick. Bonds are judged by distance, up to 1.25 times the covalent radii's sum, but none is counted between a compound's cations, and only one for an H on a non-metal. Bader's charges scatter by about 0.1 e between like atoms.", "kicked_mass_Da": 186.2, "depth_of_the_Zr_under_the_highest_atom_Å": 1.8, "bonds_to_the_rest_Å": {"Zr–O": [2.04, 2.18, 2.21], "F–Zr": [2.03, 2.06, 2.07, 2.21, 2.21, 2.37, 2.83]}, "bonds_within_the_group_Å": {"Zr–F": [1.9, 2.2, 2.22, 2.32, 2.4]}, "Bader_charges_e": {"the_kicked_Zr": 2.77, "the_whole_group": -0.87, "mean_of_the_atoms_that_hold_it": {"O": -1.29, "Zr": 2.73}}, "the_slab's_gap_on_these_k_points_eV": 4.7}, "frozen_removal_energy": {"about": "The energy to take the kicked atoms far away with every atom frozen, theirs and the slab's, as single points on the r²SCAN structure. The slab and the free atoms are each neutral, and each the lowest that a few starting spins led to. The other methods start from r²SCAN's electronic states, and only rVV10 has long-range dispersion. Nothing relaxes, so it's more than a desorption energy.", "eV": {"r²SCAN": 17.68, "r²SCAN+rVV10": 18.41, "PBEsol": 16.86, "RPBE": 13.73, "HSE06": 17.54}, "the_methods": "agree that it costs energy", "spread_eV": 4.69, "spread_%_of_r²SCAN's": 26.5, "moments_in_r²SCAN_μB": {"free ZrF₅": 1, "the slab that is left": 1.0}}, "trials_in_r²SCAN": [{"kick_eV": 9.834, "outcome": "the Zr turned back", "kicked_atoms_that_the_Zr_left_behind": ["F"], "after_fs": 490, "steps_calculated": 166, "highest_rise_of_the_group's_centre_Å": 2.88, "drift_of_the_total_energy_%_of_the_kick": 9.2}, {"kick_eV": 10.16, "outcome": "ZrF₄ comes clear, but would fall back", "kicked_atoms_that_the_Zr_left_behind": ["F"], "after_fs": 682, "steps_calculated": 231, "highest_rise_of_the_group's_centre_Å": 4.67, "binding_that_remains_eV": 0.13, "spare_eV": -0.32, "drift_of_the_total_energy_%_of_the_kick": 13.0}, {"kick_eV": 10.49, "outcome": "ZrF₄ leaves", "kicked_atoms_that_the_Zr_left_behind": ["F"], "after_fs": 451, "steps_calculated": 156, "highest_rise_of_the_group's_centre_Å": 4.99, "binding_that_remains_eV": 0.07, "spare_eV": 0.08, "drift_of_the_total_energy_%_of_the_kick": 7.7}, {"kick_eV": 11.18, "outcome": "ZrF₄ leaves", "kicked_atoms_that_the_Zr_left_behind": ["F"], "after_fs": 256, "steps_calculated": 90, "highest_rise_of_the_group's_centre_Å": 4.18, "binding_that_remains_eV": 0.13, "spare_eV": 0.86, "drift_of_the_total_energy_%_of_the_kick": 4.8}, {"kick_eV": 12.7, "outcome": "ZrF₄ leaves", "kicked_atoms_that_the_Zr_left_behind": ["F"], "after_fs": 192, "steps_calculated": 73, "highest_rise_of_the_group's_centre_Å": 4.01, "binding_that_remains_eV": 0.06, "spare_eV": 2.23, "drift_of_the_total_energy_%_of_the_kick": 4.4}, {"kick_eV": 16.39, "outcome": "ZrF₄ leaves", "kicked_atoms_that_the_Zr_left_behind": ["F"], "after_fs": 161, "steps_calculated": 73, "highest_rise_of_the_group's_centre_Å": 4.37, "kinetic_energy_along_the_normal_eV": 5.01, "binding_that_remains_eV": 0.04, "spare_eV": 4.71, "drift_of_the_total_energy_%_of_the_kick": 2.3}, {"kick_eV": 25.06, "outcome": "ZrF₄ leaves", "kicked_atoms_that_the_Zr_left_behind": ["F"], "after_fs": 152, "steps_calculated": 90, "highest_rise_of_the_group's_centre_Å": 5.64, "kinetic_energy_along_the_normal_eV": 9.67, "binding_that_remains_eV": 0.14, "spare_eV": 9.21, "drift_of_the_total_energy_%_of_the_kick": 1.8}], "the_slowest_flight_that_left": {"about": "In r²SCAN, after the kick of 10.49 eV. The rise, the kinetic energy and the pull are along the normal, for the centre of mass of the kicked atoms with any ligands that hung on them, less any that have broken away. Their moment is that within the PAW spheres, which hold only part of it.", "columns": ["fs", "rise_Å", "kinetic_energy_eV", "the_cell's_potential_energy_eV", "pull_back_eV_per_Å", "moment_μB"], "rows": [[16.1, 0.5, 7.65, 2.24, 8.79, 0.0], [37.93, 1.02, 3.71, 3.31, 5.48, 0.0], [68.81, 1.53, 2.17, 6.59, 1.67, 0.0], [107.01, 2.01, 1.01, 6.87, 1.58, 0.0], [148.65, 2.64, 0.81, 7.54, 0.56, 0.0], [190.61, 3.01, 0.61, 6.19, 0.38, 0.0], [251.87, 3.51, 0.55, 6.43, 0.07, 0.0], [315.23, 4.0, 0.5, 6.09, 0.15, 0.0], [385.13, 4.52, 0.45, 6.98, 0.05, 0.0]], "hardest_pull_eV_per_Å": 8.79, "at_a_rise_of_Å": 0.5, "as_ZrF₄_comes_clear": {"angle_from_the_normal_deg": 46, "kinetic_energy_of_its_sideways_motion_eV": 0.46, "kinetic_energy_of_its_rotation_and_vibration_eV": 0.99, "kinetic_energy_of_the_slab_eV": 2.92, "largest_move_of_an_atom_of_the_slab_Å": 2.17}}, "tests_of_the_method": {"The frozen removal energy in r²SCAN on a shifted 2×2 mesh": {"eV": 17.69, "difference_eV": 0.01, "difference_%": 0.1}}, "structure": {"about": "In Å, with atoms counted from 0.", "cell": [[11.97, 0.0, 0.0], [-4.981, 11.115, 0.0], [0.0, 0.0, 24.9]], "symbols": ["F", "F", "F", "F", "F", "F", "F", "F", "F", "F", "F", "F", "F", "F", "F", "F", "F", "F", "Zr", "Zr", "Zr", "O", "O", "O", "Zr", "Zr", "Zr", "Zr", "Zr", "Zr", "F", "F", "F", "Zr", "Zr", "Zr", "F", "F", "F", "O", "O", "O", "O", "O", "O", "O", "O", "O", "O", "O", "O", "O", "O", "O", "O", "O", "O", "Zr", "Zr", "Zr", "O", "O", "O", "Zr", "Zr", "Zr", "Zr", "Zr", "Zr", "O", "O", "O", "Zr", "Zr", "Zr", "O", "O", "O", "O", "O", "O", "O", "O", "O", "O", "O", "O", "O", "O", "O", "O", "O", "O", "F", "F", "F", "Zr", "Zr", "Zr", "F", "F", "F", "Zr", "Zr", "Zr", "Zr", "Zr", "Zr", "O", "O", "O", "Zr", "Zr", "Zr", "F", "F", "F", "F", "F", "F", "F", "F", "F", "F", "F", "F", "F", "F", "F", "F", "F", "F"], "positions": [[-1.879, 9.416, 2.0], [3.769, 5.708, 2.004], [9.416, 1.998, 2.005], [0.907, 5.067, 2.582], [7.224, 8.771, 2.582], [6.556, 1.361, 2.582], [2.499, 2.95, 2.812], [8.82, 6.657, 2.812], [3.168, 10.36, 2.813], [-0.054, 2.424, 2.918], [0.618, 9.832, 2.919], [6.268, 6.127, 2.92], [7.983, 3.722, 3.116], [1.662, 0.015, 3.116], [2.332, 7.427, 3.116], [5.018, 4.027, 3.456], [-0.633, 7.733, 3.457], [10.669, 0.321, 3.457], [-1.568, 9.925, 3.79], [9.733, 2.516, 3.792], [4.082, 6.22, 3.792], [-1.375, 4.358, 3.854], [4.276, 0.652, 3.855], [4.945, 8.062, 3.856], [0.73, 3.923, 4.081], [7.05, 7.628, 4.082], [6.382, 0.217, 4.083], [3.832, 2.529, 4.253], [-1.818, 6.235, 4.253], [4.502, 9.94, 4.254], [2.77, 4.612, 4.528], [-2.88, 8.319, 4.529], [8.421, 0.907, 4.529], [1.165, 7.793, 4.724], [6.815, 4.087, 4.724], [0.496, 0.382, 4.725], [1.828, 2.098, 4.913], [8.149, 5.802, 4.914], [2.499, 9.507, 4.915], [0.273, 5.912, 4.964], [5.924, 2.207, 4.965], [6.593, 9.616, 4.966], [-0.662, 2.122, 5.224], [0.008, 9.532, 5.225], [5.658, 5.827, 5.225], [8.57, 3.279, 5.473], [2.92, 6.984, 5.473], [-2.73, 10.69, 5.473], [4.519, 10.374, 6.207], [-1.801, 6.669, 6.206], [3.85, 2.964, 6.206], [1.004, 3.945, 6.524], [7.324, 7.65, 6.524], [6.655, 0.24, 6.524], [0.896, 7.701, 6.846], [6.547, 3.996, 6.846], [0.227, 0.291, 6.847], [5.557, 2.023, 7.133], [6.227, 9.432, 7.133], [-0.093, 5.728, 7.133], [4.92, 7.872, 7.328], [4.251, 0.462, 7.329], [-1.4, 4.168, 7.329], [0.384, 9.773, 7.35], [6.034, 6.068, 7.351], [-0.286, 2.363, 7.35], [8.606, 3.54, 7.556], [-2.695, 10.95, 7.556], [2.955, 7.245, 7.556], [-1.582, 9.147, 7.569], [9.718, 1.737, 7.569], [4.068, 5.441, 7.569], [8.419, 0.177, 7.763], [2.768, 3.882, 7.762], [-2.882, 7.587, 7.763], [2.446, 9.319, 8.055], [1.777, 1.909, 8.055], [8.097, 5.614, 8.056], [-3.982, 9.368, 8.378], [7.319, 1.958, 8.378], [1.668, 5.663, 8.378], [5.148, 10.347, 8.698], [4.479, 2.937, 8.697], [-1.171, 6.642, 8.697], [0.408, 10.025, 9.425], [-0.262, 2.615, 9.424], [6.058, 6.32, 9.425], [8.979, 3.786, 9.684], [2.659, 0.082, 9.684], [3.328, 7.491, 9.684], [3.072, 11.108, 9.926], [-3.247, 7.403, 9.927], [2.403, 3.698, 9.926], [0.18, 0.096, 9.996], [6.499, 3.802, 9.995], [0.849, 7.506, 9.995], [2.176, 9.232, 10.165], [7.826, 5.527, 10.166], [1.506, 1.822, 10.165], [6.226, 8.677, 10.385], [5.556, 1.267, 10.384], [-0.094, 4.973, 10.384], [5.165, 10.779, 10.645], [4.495, 3.368, 10.644], [-1.155, 7.074, 10.645], [-3.704, 9.382, 10.835], [7.596, 1.972, 10.834], [1.946, 5.677, 10.833], [9.704, 1.542, 11.049], [-1.597, 8.952, 11.049], [4.053, 5.247, 11.049], [-1.418, 3.389, 11.143], [4.901, 7.094, 11.144], [-0.749, 10.799, 11.144], [3.975, 9.285, 11.451], [3.305, 1.876, 11.451], [-2.345, 5.581, 11.451], [0.336, 2.183, 11.783], [1.005, 9.593, 11.784], [6.655, 5.888, 11.784], [8.402, 3.463, 12.008], [-2.899, 10.873, 12.009], [2.751, 7.168, 12.008], [6.517, 10.335, 12.082], [5.847, 2.925, 12.082], [0.198, 6.63, 12.082], [8.123, 8.218, 12.334], [7.452, 0.808, 12.333], [1.802, 4.513, 12.332], [5.228, 7.605, 12.941], [-1.091, 3.901, 12.94], [4.559, 0.197, 12.94]], "held_atoms": [0, 1, 2, 3, 4, 5, 6, 7, 8, 9, 10, 11, 12, 13, 14, 15, 16, 17, 18, 19, 20, 21, 22, 23, 24, 25, 26, 27, 28, 29, 30, 31, 32, 33, 34, 35, 36, 37, 38, 39, 40, 41, 42, 43, 44, 45, 46, 47], "kicked_atoms": [111, 130, 101, 117, 120, 116], "direction_of_the_kick": [0, 0, 1], "moves_of_over_0.2_Å_by_the_end_of_the_trial_at_10.49_eV": {"O 83": [0.08, 0.2, -0.05], "O 85": [0.2, 0.26, -0.12], "O 86": [0.12, 0.54, -0.02], "O 87": [-0.32, 0.06, 0.03], "F 93": [0.02, 0.15, 0.8], "F 94": [-0.44, 0.62, -0.63], "Zr 98": [-0.21, 0.26, 0.18], "F 99": [0.11, 0.39, 0.45], "F 100": [0.29, 0.36, 0.19], "F 101": [-0.3, -2.06, 7.37], "Zr 102": [-0.08, 0.1, 0.26], "Zr 103": [0.14, 0.21, -0.07], "Zr 105": [0.26, 0.11, -0.1], "Zr 106": [0.45, 0.19, -0.07], "Zr 107": [0.0, 0.05, -0.23], "O 108": [0.27, 0.12, -0.42], "O 109": [0.2, 0.07, -0.18], "O 110": [-0.07, 0.17, 0.15], "Zr 111": [1.31, -1.87, 5.29], "Zr 112": [-0.03, 0.19, -0.07], "Zr 113": [0.06, 0.19, -0.05], "F 114": [-0.2, -0.09, -0.03], "F 115": [0.15, 0.17, -0.04], "F 117": [-1.23, 0.21, 2.94], "F 119": [-0.02, 0.45, 0.01], "F 120": [3.33, -3.82, 4.43], "F 121": [0.31, 0.05, 0.12], "F 122": [-1.32, -0.73, 0.34], "F 123": [-1.21, 0.5, 0.73], "F 124": [0.8, 0.81, -0.54], "F 125": [-0.24, -1.41, -1.63], "F 126": [0.1, 0.39, 0.03], "F 127": [0.55, 0.88, 0.23], "F 128": [-0.96, -1.59, -0.24], "F 129": [-0.65, -0.03, -0.03], "F 130": [2.91, -2.32, 3.8], "F 131": [0.29, 0.32, -0.12]}}, "run_times": ["r²SCAN relaxation in VASP (132 atoms): 714 s on 32 vCPUs (Intel Xeon).", "single point in VASP (r²SCAN), 10 runs (126 to 132 atoms): 193 to 1,135 s each on 32 vCPUs (AMD EPYC, Intel Xeon).", "single points of a free atom or molecule in VASP, in several spin states (r²SCAN), 7 runs (5 to 6 atoms): 242 to 1,364 s each on 16 vCPUs (AMD EPYC, Intel Xeon).", "a leg of a r²SCAN trajectory in VASP, 25 runs (132 atoms): 666 to 6,092 s each on 32 vCPUs (AMD EPYC, Intel Xeon).", "single points in VASP (r²SCAN, r²SCAN+rVV10, PBEsol, RPBE), 2 runs (126 to 132 atoms): 331 to 764 s each on 32 vCPUs (AMD EPYC, Intel Xeon).", "single points of a free atom or molecule in VASP, in several spin states (r²SCAN, r²SCAN+rVV10, PBEsol, RPBE) (6 atoms): 413 s on 16 vCPUs (AMD EPYC).", "r²SCAN single point in VASP, with Bader's charges by critic2 (132 atoms): 221 s on 32 vCPUs (Intel Xeon).", "single points in VASP (r²SCAN, HSE06), 2 runs (126 to 132 atoms): 1,382 to 4,434 s each on 32 vCPUs (AMD EPYC, Intel Xeon).", "single points of a free atom or molecule in VASP, in several spin states (r²SCAN, HSE06) (6 atoms): 701 s on 16 vCPUs (AMD EPYC)."]}